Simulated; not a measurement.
{"formula": "Au4InBi2Sb", "space_group": "I4/mmm", "property": "electric field gradients and quadrupole couplings", "method": {"name": "r²SCAN+rVV10", "program": "dft", "known_error": "In our tests on 74 crystals, 83 quadrupole couplings of various elements lay typically 10% from the measured ones, and within 25% four times in five, though small ones can be far off."}, "notes": ["Spin–orbit coupling is left out, which can move the gradients at and beside Au, In, Bi and Sb. In our tests it moved some heavy elements' by next to nothing, and Bi's in Bi₂Se₃ by over half."], "caution": "Some of these results are doubtful; see the notes after them.", "values": {"sites": null}, "structure": {"cell": {"a": 5.766, "c": 11.496}, "sites": [["Au", "4c", 0, 0.5, 0], ["Au", "4e", 0, 0, 0.2454], ["In", "2a", 0, 0, 0], ["Bi", "4d", 0, 0.5, 0.25], ["Sb", "2b", 0, 0, 0.5]], "relaxed_in": "r²SCAN+rVV10", "starting_structure": "a calculated one from the Alexandria database"}, "ground_state": {"method": "r²SCAN+rVV10", "program": "dft", "energy_above_hull_meV_per_atom": 63, "magnetic_order": "none"}, "notes_on_the_results": {"notes": ["The gradients are for atoms at rest. Vzz is the tensor's principal value of largest size, in 10²¹ V/m², and η its asymmetry. C_Q is the size of eQVzz/h, for ²⁰⁹Bi, which has spin 9/2 and Q = −422 mb (arXiv:2503.19488). A site's number counts its element's sites in the structure's order. None is given as a value, since a gradient at Bi didn't settle.", "The gradient at Bi didn't settle, since its Vzz of about +0.79 changes by 1.69 on a coarser mesh of k-points.", "Vzz at other sites: Au1 +10.8, Au2 +1.91, In −4.80, Sb +5.43. Vzz at Au2 is unsure, since it changes much with the k-points.", "At another element's site that isn't called unsure, a coarser mesh of k-points may change the gradient by up to a quarter, or by 0.04 × 10²¹ V/m² where it is small.", "The remaining notes are on the crystal's structure and ground state.", "The crystal's relaxation began in space group Fmmm with 8 atoms in the primitive cell, and ended within 0.03 Å of the higher symmetry of space group I4/mmm."]}, "run_times": {"this_property": ["r²SCAN+rVV10 single point with electric field gradients, 2 runs (8 atoms, 800 eV cutoff): 48 s (972 k-points) and 72 s (2,025 k-points) on 16 vCPUs (AMD EPYC)."]}}